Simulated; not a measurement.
{"formula": "OsO4", "space_group": "C2/c", "property": "relaxed structure and ground state", "method": {"name": "BLYP", "program": "dft", "in_general": "The crystal is relaxed with density functional theory in a plane-wave PAW code, using BLYP, a GGA functional, with spin. DFT starts from a learned potential's guess (PET-MAD or PET-OMat) where that lies near the starting structure, and from the starting structure too where the guess goes far. A few collinear magnetic orders are tried wherever a moment survives, and the relaxation keeps the starting symmetry unless such an order lowers it. All this is at 0 K, for perfectly ordered crystals, without zero-point energy, spin–orbit coupling, a Hubbard U or long-range dispersion forces.", "caveats": ["An early structure has it in C2. This is the later one, in C2/c."]}, "caution": "Some of these results are doubtful; see the notes after them.", "values": {"volume_Å3_per_atom": 72.31, "density_g_per_cm3": 1.17, "formation_energy_eV_per_atom": -1.187, "band_gap_eV": 3.83, "least_direct_gap_eV": 3.83, "magnetic_order": "none"}, "structure": {"cell": {"a": 12.858, "b": 8.333, "c": 15.925, "beta": 122.05}, "sites": [["Os", "4e", 0, 0.2432, 0.25], ["O", "8f", 0.0801, 0.1238, 0.3536], ["O", "8f", 0.1012, 0.3626, 0.2385]], "relaxed_in": "BLYP", "starting_structure": "a calculated one from the Materials Project", "before_relaxation": {"space_group": "C2/c", "cell": {"a": 9.322, "b": 4.436, "c": 8.466, "beta": 116.43}, "sites": [["Os", "4e", 0, 0.2467, 0.25], ["O", "8f", 0.1172, 0.0232, 0.4252], ["O", "8f", 0.1192, 0.47, 0.1927]]}}, "notes_on_the_results": {"notes": ["Relaxed OsO₄: space group C2/c, 10 atoms in the primitive cell, 72.31 Å³ per atom, 1.17 g/cm³", "Neighbours: Os has 4 O at 1.72 Å [OsO₄ tetrahedron]. O1 has 1 Os at 1.72 Å. O2 has 1 Os at 1.72 Å.", "The strongest bonds, judged by their lengths, form separate OsO₄ groups, and the shortest contact between those is O–O at 4.86 Å.", "DFT ends in this structure from a learned potential's guess, which lay near the starting structure.", "Formation energy: −1.187 eV per atom, from hcp Os (space group P6_3/mmc) and O₂ molecules.", "Magnetism: no moments survive from a start with parallel spins.", "Band gap (BLYP): 3.83 eV, direct, at the zone-boundary point k = (1, 0, −1). Here k is in the reciprocal axes of the conventional cell."], "on_the_method": {"caveats": ["Its layers, chains or molecules are all but unbound in this functional, so its volume probably depends on where the relaxation stopped."]}}, "run_times": {"this_calculation": ["BLYP single point (10 atoms, 64 k-points, spin-polarised): 6 s on 4 vCPUs (Intel Xeon).", "BLYP relaxation, unconverged (10 atoms, 64 k-points, 30 steps): 1.9 min on 4 vCPUs (Intel Xeon).", "BLYP relaxation (10 atoms, 18 k-points, 2 steps): 6 s on 4 vCPUs (Intel Xeon).", "BLYP relaxation (10 atoms, 64 k-points, 2 steps): 12 s on 16 vCPUs (Intel Xeon).", "BLYP single point with band energies (10 atoms, 18 k-points, bands at 52 k-points): 6 s on 16 vCPUs (AMD EPYC).", "BLYP single point with band energies (10 atoms, 18 k-points, bands at 14 k-points): 7 s on 4 vCPUs (Intel Xeon).", "Together these used 14 vCPU-minutes."]}}